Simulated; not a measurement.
{"formula": "YbAu3Al7", "space_group": "R-3c", "property": "magnetic ground state among collinear orders", "method": {"name": "r²SCAN", "program": "dft", "known_error": "On compounds of Ce, Yb and the actinides in our tests, it told rightly whether a magnet has a net moment or is an antiferromagnet in 29 of 41, and gave moments to 30 of 43 that have no magnetic order."}, "notes": ["The moments are spins alone, and a site's is that within a sphere whose radius is about 0.4 of its atom's shortest bond.", "The values with spin–orbit coupling rest on a further run, with no atom moved and the spins started along c. All the others leave it out.", "r²SCAN binds trivalent Yb too weakly, by about 0.6 eV for each Yb atom beyond its usual error, and divalent YbCl₂ by 0.4, in our tests against measurement. It also puts Yb's filled 4f levels too high, which narrows the gap of a compound of divalent Yb or closes it."], "caution": "Some of these results are doubtful; see the notes after them.", "structure": {"cell": {"a": 8.033, "c": 21.094}, "sites": [["Yb", "6b", 0, 0, 0], ["Au", "18e", 0.3251, 0, 0.25], ["Al", "6a", 0, 0, 0.25], ["Al", "36f", 0.0103, 0.2056, 0.1373]], "relaxed_in": "r²SCAN", "starting_structure": "a measured one from the Crystallography Open Database"}, "values": {"magnetic_order": "antiferromagnetic", "kind_of_order_is_decided_in_this_method": false, "net_moment_μB_per_formula_unit": 0.0, "site_moments_μB": {"Yb": [0.28, -0.28]}, "with_spin_orbit": {"sizes_of_spin_moments_μB": {"Yb": 0.2}}, "without_it_on_the_same_k_points": {"sizes_of_spin_moments_μB": {"Yb": 0.27}}, "list_of_orders": [{"order": "the ground state's order (spins opposed in 2/3 of the Yb–Yb pairs at 5.82 Å)", "energy_meV_per_magnetic_atom": -0.4}, {"order": "parallel spins", "energy_meV_per_magnetic_atom": 0}, {"order": "spins opposed in half of the Yb–Yb pairs at 5.82 Å", "energy_meV_per_magnetic_atom": 0.3}, {"order": "spins opposed in all of the Yb–Yb pairs at 5.82 Å", "energy_meV_per_magnetic_atom": 2.4}]}, "ground_state": {"method": "r²SCAN", "program": "dft", "energy_above_hull_meV_per_atom": 10}, "notes_on_the_results": {"notes": ["By their coarse meshes of k-points, the list's energies can be several meV off.", "The magnetic order is undecided, since the lowest states are too close to rank with confidence. One of them has a net moment of 0.3 μB per formula unit, and the values are for another. Spins are opposed in 2/3 of the Yb–Yb pairs at 5.82 Å and in 2/3 at 8.03 Å. The spins form alternating (110) layers, 4.0 Å apart. DFT often gives a metal weak moments that the real one lacks, so this one's may not be real.", "This is the lowest state found from six collinear starts. The list's distances and energies, per Yb, are from rougher runs with fewer k-points, on the structure relaxed from parallel spins. With the full k-points, and relaxed only where that promised a gain, this state lies 1.0 meV per Yb below parallel spins. Relaxing this order promised next to no gain, so its structure is the one to which the parallel start relaxed. The list leaves out further states, from +2.4 up.", "Spin–orbit coupling takes the ground state's density of states at the Fermi level from 0.57 to 0.81 per eV per atom. So large a change may come from a sharp peak, and is then unreliable."]}}